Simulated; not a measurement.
{"formula": "Zn6Ga2Al", "space_group": "P-1", "property": "orbital make-up of the electronic states", "method": {"name": "r²SCAN, with Löwdin's projections of the states", "program": "our DFT code", "known_error": "In our tests on 61 crystals, our DFT code and VASP agreed within 0.05 eV on a centre and 1 point on a share nine times in ten, but another choice of orbitals often changes a share by 10 to 60% of itself, and typically moves a centre by 0.1 eV, or by 0.3 for an early metal's d and 0.7 for a metal's p."}, "notes": ["Our DFT code projects the states on free atoms' orbitals, made orthogonal by Löwdin's method, and our own script averages over energy, so counts and shares are approximate.", "A shell's centre is the mean energy of the middle 80% of its filled states, over all its element's atoms, and its marks are the means around their 10% and 90% points. Its count includes its share of the bonds, so a formally empty shell has one too.", "In our tests against measurement (in arXiv:1505.05245 and arXiv:2007.11150), r²SCAN put the d states of Zn and Cd 1.6 to 3.2 eV too high.", "Energies are from the Fermi level, and states are counted down to −17 eV. A shell may have gaps between its marks, so its centre is a mean and needn't be a level. Weight in a distant band can pull a mark far out, and the centre too.", "Densities of states are of both spins, and are converged to about 5%, except beside narrow peaks and in dips. Those at the Fermi level are averaged over about 0.1 eV, so beside a steep edge they take in its tail.", "The remaining notes are on the crystal's structure and ground state.", "The crystal's structure is within 0.1 Å of space group C2/m."], "caution": "Some of these results are doubtful; see the notes after them.", "values": {"filled_shells": {"Zn 3d": {"electrons_per_atom": 10.0, "centre_eV": -7.88, "lower_mark_eV": -8.5, "upper_mark_eV": -7.4}, "Ga 4s": {"electrons_per_atom": 1.3, "centre_eV": -6.24, "lower_mark_eV": -10.6, "upper_mark_eV": -1.4}, "Ga 4p": {"electrons_per_atom": 2.6, "centre_eV": -4.41, "lower_mark_eV": -9.1, "upper_mark_eV": -0.9}, "Al 3p": {"electrons_per_atom": 2.5, "centre_eV": -4.69, "lower_mark_eV": -9.4, "upper_mark_eV": -0.9}}, "states_at_the_fermi_level_per_eV_per_atom": 0.28, "mean_states_per_eV_per_atom_in_ranges_from_the_fermi_level": {"−1.5 to 0 eV": 0.29, "−0.3 to 0 eV": 0.27, "0 to 0.3 eV": 0.27, "0 to 1.5 eV": 0.29}, "shares_at_the_fermi_level_percent": {"Ga 4p": 22, "Al 3p": 11, "Ga 4s": 7, "Zn 3d": 2, "the rest": 57}, "states_at_the_fermi_level_per_eV_per_atom_of_its_element": {"Zn 3d": 0.009, "Ga 4s": 0.089, "Ga 4p": 0.28, "Al 3p": 0.28}}, "structure": {"cell": {"a": 2.85, "b": 6.379, "c": 7.684, "alpha": 89.23, "beta": 100.41, "gamma": 90.3}, "sites": [["Zn", "2i", 0.1188, 0.3225, 0.2377], ["Zn", "2i", 0.2243, 0.6659, 0.4504], ["Zn", "2i", 0.3326, 0.0065, 0.6628], ["Ga", "2i", 0.4436, 0.3419, 0.8823], ["Al", "1a", 0, 0, 0]], "relaxed_in": "r²SCAN", "starting_structure": "a calculated one from the Alexandria database"}, "ground_state": {"method": "r²SCAN", "program": "our DFT code", "energy_above_hull_meV_per_atom": 55, "magnetic_order": "none"}, "notes_on_the_results": {"notes": ["Within 1.5 eV of the Fermi level the density of states, per eV and atom and averaged over about 0.1 eV, is highest (0.33) at +1.40 eV. Within 1.5 eV of the Fermi level it is lowest (0.25) at +0.40 eV.", "The rest of the states lies in shells that aren't named, such as most elements' outer s, or in no orbital, as between the atoms. At the Fermi level it is so large that the named shells are a poor description. Most metals' empty p shells aren't projected on, so their neighbours' counts and shares take in part of that weight."]}, "run_times": {"this_property": ["Our DFT code, r²SCAN single point with density of states (9 atoms, 390 k-points, 2,277-point k-mesh for the density of states): 51 s on 16 vCPUs (AMD EPYC)."]}}